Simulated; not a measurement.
{"series": "Ions by the loss of H from AlH₃₋ₙ(OMe)ₙ, in the gas", "what_changes": "the number of H ligands that OMe replaces, n", "about": "These values are gathered from the members' own records, and the series may have further members that aren't given here. A pair of members is compared in the methods that have both. The methods disagree on it if two put it in opposite orders, each by more than any stated margin, and it's otherwise too close to tell if one is within that margin. Signs are counted likewise. A percentage is null where the mean size is within the margin. Agreement between methods doesn't show that they're right.", "quantities": [{"quantity": "the threshold at 0 K of dissociative attachment, with the electron on what is lost, in eV", "methods_and_checks": ["A threshold is the least energy that an electron has to bring for the parts at rest, with no barrier or resonance calculated, and a negative one means that the step gives out energy. Single points in PySCF, in a triple-zeta basis with diffuse functions (quadruple zeta for CCSD(T)), on ωB97X-D3(BJ) structures, with a shared spin–orbit shift and, unless the value is vertical, zero-point energy. A member may never have been made. Each ion has the lowest form that any start reached. Other isomers weren't searched for, and may lie lower. Thresholds of attachment aren't checked against measurements."], "members": [{"member": "e⁻ + AlH3 → AlH2 + H⁻", "ωB97M-V": 2.88, "PBE0-D3(BJ)": 2.79, "r²SCAN-D4": 2.73, "B2GP-PLYP-D3(BJ)": 3.0, "CCSD(T)": 2.88}, {"member": "e⁻ + AlH2(OMe) → AlH(OMe) + H⁻", "ωB97M-V": 2.88, "PBE0-D3(BJ)": 2.78, "r²SCAN-D4": 2.72, "B2GP-PLYP-D3(BJ)": 3.0, "CCSD(T)": 2.88}, {"member": "e⁻ + AlH(OMe)2 → Al(OMe)2 + H⁻", "ωB97M-V": 2.99, "PBE0-D3(BJ)": 2.87, "r²SCAN-D4": 2.8, "B2GP-PLYP-D3(BJ)": 3.08, "CCSD(T)": 2.96}], "agreement": {"margin": 0.05, "all methods": {"on_each_member's_sign": {"agree": 3, "disagree": 0}, "on_each_pair's_order": {"agree": 2, "disagree": 0, "too_close_to_tell": 1}}, "PBE0-D3(BJ) against ωB97M-V": {"on_each_member's_sign": {"agree": 3, "disagree": 0}, "on_each_pair's_order": {"agree": 2, "disagree": 0, "too_close_to_tell": 1}, "mean_difference": -0.103, "mean_absolute_difference_as_percent_of_the_mean_size": 3.5, "mean_absolute_difference_in_changes_between_members_as_percent_of_their_mean_size": 27.3}, "r²SCAN-D4 against ωB97M-V": {"on_each_member's_sign": {"agree": 3, "disagree": 0}, "on_each_pair's_order": {"agree": 2, "disagree": 0, "too_close_to_tell": 1}, "mean_difference": -0.167, "mean_absolute_difference_as_percent_of_the_mean_size": 5.7, "mean_absolute_difference_in_changes_between_members_as_percent_of_their_mean_size": 36.4}, "B2GP-PLYP-D3(BJ) against ωB97M-V": {"on_each_member's_sign": {"agree": 3, "disagree": 0}, "on_each_pair's_order": {"agree": 2, "disagree": 0, "too_close_to_tell": 1}, "mean_difference": 0.11, "mean_absolute_difference_as_percent_of_the_mean_size": 3.8, "mean_absolute_difference_in_changes_between_members_as_percent_of_their_mean_size": 27.3}, "CCSD(T) against ωB97M-V": {"on_each_member's_sign": {"agree": 3, "disagree": 0}, "on_each_pair's_order": {"agree": 2, "disagree": 0, "too_close_to_tell": 1}, "mean_difference": -0.01, "mean_absolute_difference_as_percent_of_the_mean_size": 0.3, "mean_absolute_difference_in_changes_between_members_as_percent_of_their_mean_size": 27.3}}}, {"quantity": "the threshold at 0 K of dissociative ionisation, in eV", "methods_and_checks": ["A threshold is the least energy that an electron has to bring for the parts at rest, with no barrier or resonance calculated, and a negative one means that the step gives out energy. Single points in PySCF, in a triple-zeta basis with diffuse functions (quadruple zeta for CCSD(T)), on ωB97X-D3(BJ) structures, with a shared spin–orbit shift and, unless the value is vertical, zero-point energy. A member may never have been made. Each ion has the lowest form that any start reached. Other isomers weren't searched for, and may lie lower. The check that follows covers only the members that are marked as within it. On 16 measured thresholds of dissociative ionisation (of halomethanes, three hydrides and three carbonyls), ωB97M-V is off by a mean of 0.25 eV (2.1%), which passes the limit of 3% that was set beforehand, as do its trends."], "members": [{"member": "e⁻ + AlH3 → AlH2⁺ + H + 2 e⁻", "ωB97M-V": 10.61, "PBE0-D3(BJ)": 10.59, "r²SCAN-D4": 10.69, "B2GP-PLYP-D3(BJ)": 10.57, "CCSD(T)": 10.69}, {"member": "e⁻ + AlH2(OMe) → AlH(OMe)⁺ + H + 2 e⁻", "ωB97M-V": 10.35, "PBE0-D3(BJ)": 10.32, "r²SCAN-D4": 10.4, "B2GP-PLYP-D3(BJ)": 10.28, "CCSD(T)": 10.4}, {"member": "e⁻ + AlH(OMe)2 → Al(OMe)2⁺ + H + 2 e⁻", "ωB97M-V": 10.46, "PBE0-D3(BJ)": 10.41, "r²SCAN-D4": 10.46, "B2GP-PLYP-D3(BJ)": 10.34, "CCSD(T)": 10.48}], "agreement": {"margin": 0.05, "all methods": {"on_each_member's_sign": {"agree": 3, "disagree": 0}, "on_each_pair's_order": {"agree": 3, "disagree": 0}}, "PBE0-D3(BJ) against ωB97M-V": {"on_each_member's_sign": {"agree": 3, "disagree": 0}, "on_each_pair's_order": {"agree": 3, "disagree": 0}, "mean_difference": -0.0333, "mean_absolute_difference_as_percent_of_the_mean_size": 0.3, "mean_absolute_difference_in_changes_between_members_as_percent_of_their_mean_size": 11.5}, "r²SCAN-D4 against ωB97M-V": {"on_each_member's_sign": {"agree": 3, "disagree": 0}, "on_each_pair's_order": {"agree": 3, "disagree": 0}, "mean_difference": 0.0433, "mean_absolute_difference_as_percent_of_the_mean_size": 0.4, "mean_absolute_difference_in_changes_between_members_as_percent_of_their_mean_size": 30.8}, "B2GP-PLYP-D3(BJ) against ωB97M-V": {"on_each_member's_sign": {"agree": 3, "disagree": 0}, "on_each_pair's_order": {"agree": 3, "disagree": 0}, "mean_difference": -0.0767, "mean_absolute_difference_as_percent_of_the_mean_size": 0.7, "mean_absolute_difference_in_changes_between_members_as_percent_of_their_mean_size": 30.8}, "CCSD(T) against ωB97M-V": {"on_each_member's_sign": {"agree": 3, "disagree": 0}, "on_each_pair's_order": {"agree": 3, "disagree": 0}, "mean_difference": 0.05, "mean_absolute_difference_as_percent_of_the_mean_size": 0.5, "mean_absolute_difference_in_changes_between_members_as_percent_of_their_mean_size": 23.1}}}, {"quantity": "the threshold at 0 K of dissociative attachment, with the electron on what remains, in eV", "methods_and_checks": ["A threshold is the least energy that an electron has to bring for the parts at rest, with no barrier or resonance calculated, and a negative one means that the step gives out energy. Single points in PySCF, in a triple-zeta basis with diffuse functions (quadruple zeta for CCSD(T)), on ωB97X-D3(BJ) structures, with a shared spin–orbit shift and, unless the value is vertical, zero-point energy. A member may never have been made. Each ion has the lowest form that any start reached. Other isomers weren't searched for, and may lie lower. Thresholds of attachment aren't checked against measurements."], "members": [{"member": "e⁻ + AlH3 → AlH2⁻ + H", "ωB97M-V": 2.53, "PBE0-D3(BJ)": 2.38, "r²SCAN-D4": 2.48, "B2GP-PLYP-D3(BJ)": 2.58, "CCSD(T)": 2.48}, {"member": "e⁻ + AlH2(OMe) → AlH(OMe)⁻ + H", "ωB97M-V": 2.44, "PBE0-D3(BJ)": 2.3, "r²SCAN-D4": 2.42, "B2GP-PLYP-D3(BJ)": 2.49, "CCSD(T)": 2.42}, {"member": "e⁻ + AlH(OMe)2 → Al(OMe)2⁻ + H", "ωB97M-V": 2.16, "PBE0-D3(BJ)": 2.05, "r²SCAN-D4": 2.15, "B2GP-PLYP-D3(BJ)": 2.21, "CCSD(T)": 2.16}], "agreement": {"margin": 0.05, "all methods": {"on_each_member's_sign": {"agree": 3, "disagree": 0}, "on_each_pair's_order": {"agree": 3, "disagree": 0}}, "PBE0-D3(BJ) against ωB97M-V": {"on_each_member's_sign": {"agree": 3, "disagree": 0}, "on_each_pair's_order": {"agree": 3, "disagree": 0}, "mean_difference": -0.133, "mean_absolute_difference_as_percent_of_the_mean_size": 5.6, "mean_absolute_difference_in_changes_between_members_as_percent_of_their_mean_size": 10.8}, "r²SCAN-D4 against ωB97M-V": {"on_each_member's_sign": {"agree": 3, "disagree": 0}, "on_each_pair's_order": {"agree": 3, "disagree": 0}, "mean_difference": -0.0267, "mean_absolute_difference_as_percent_of_the_mean_size": 1.1, "mean_absolute_difference_in_changes_between_members_as_percent_of_their_mean_size": 10.8}, "B2GP-PLYP-D3(BJ) against ωB97M-V": {"on_each_member's_sign": {"agree": 3, "disagree": 0}, "on_each_pair's_order": {"agree": 3, "disagree": 0}, "mean_difference": 0.05, "mean_absolute_difference_as_percent_of_the_mean_size": 2.1, "mean_absolute_difference_in_changes_between_members_as_percent_of_their_mean_size": 0.0}, "CCSD(T) against ωB97M-V": {"on_each_member's_sign": {"agree": 3, "disagree": 0}, "on_each_pair's_order": {"agree": 3, "disagree": 0}, "mean_difference": -0.0233, "mean_absolute_difference_as_percent_of_the_mean_size": 1.0, "mean_absolute_difference_in_changes_between_members_as_percent_of_their_mean_size": 13.5}}}]}